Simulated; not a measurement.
{"formula": "BaRuSn3", "space_group": "I4mm", "property": "plasma frequency and Fermi velocity", "method": {"name": "r²SCAN", "program": "The DFT code and BoltzTraP2 26.3.1", "known_error": "In our tests on 28 metals, its plasma frequencies missed the measured ones by 13% in the median and were mostly too high, most of all in the magnets Fe and FeSn, at 1.7 and 2.6 times the measured."}, "notes": ["BoltzTraP2 interpolated the bands from 153 irreducible k-points. The sums over the Fermi surface are at 300 K, without spin–orbit coupling. The plasma frequency is Drude's, unscreened. All electrons are taken to have one mean free path λ, which isn't calculated. Correlations that make electrons heavier are left out."], "values": {"plasma_frequency_eV": 3.2, "rms_fermi_velocity_1e5_m_per_s": 3.56, "resistivity_times_mean_free_path_1e-16_ohm_m2": 19.2, "lowest_plasma_frequency_eV": 2.99, "highest_plasma_frequency_eV": 3.59, "resistivity_times_mean_free_path_along_best_axis_1e-16_ohm_m2": 17.5, "resistivity_times_mean_free_path_along_worst_axis_1e-16_ohm_m2": 20.1}, "structure": {"cell": {"a": 4.905, "c": 11.186}, "sites": [["Ba", "2a", 0, 0, 0], ["Ru", "2a", 0, 0, 0.3403], ["Sn", "2a", 0, 0, 0.5688], ["Sn", "4b", 0, 0.5, 0.2515]], "relaxed_in": "r²SCAN", "starting_structure": "a calculated one from the Alexandria database"}, "ground_state": {"method": "r²SCAN", "program": "dft", "energy_above_hull_meV_per_atom": 53, "magnetic_order": "none"}, "notes_on_the_results": {"notes": ["The plasma frequency is 2.99 eV in the ab plane and 3.59 along c, with a root mean square of 3.20. On their own k-mesh, these sums have 0.83 states per eV and atom at the Fermi level.", "The resistivity times λ is 20.1 × 10⁻¹⁶ Ω m² in the ab plane and 17.5 along c, with a harmonic mean of 19.2."]}, "run_times": {"this_property": ["r²SCAN single point with band energies, 2 runs (5 atoms, 400 k-points): 16 s (bands at 66 k-points) and 27 s (bands at 153 k-points) on 4 vCPUs (AMD EPYC).", "r²SCAN single point with band energies (5 atoms, 400 k-points, bands at 320 k-points): 16 s on 16 vCPUs (AMD EPYC).", "BoltzTraP2, band interpolation and Boltzmann transport, 2 runs (5 atoms, 4 bands): 5 s (153 irreducible k-points) and 6 s (66 irreducible k-points) on 4 vCPUs (AMD EPYC).", "Together these used 7.9 vCPU-minutes."]}}